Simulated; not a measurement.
{"material": "amorphous Sb₃₃As₂₉S₃₈", "nominal_atomic_percent": {"As": 29.0, "S": 38.0, "Sb": 33.0}, "how_its_cells_were_made": "A learned potential (a NEP) cooled 6 melts of about 100 atoms (starting temperature 1200 K) at 0.7 K/ps, under 0.3 GPa, and another, PET-MAD, annealed them. VASP, in r²SCAN+rVV10 without spin, then relaxed each glass's atoms and volume at 0 K. The melts were cooled under a load, which was chosen to bring six trial glasses near their measured densities. So fast a quench leaves more disorder than a real glass has, and the composition may really crystallise or unmix.", "cell": "Number 4 of 6. One cell's values scatter about the glass's.", "atoms_in_the_cell": {"As": 29, "S": 38, "Sb": 33}, "structure": {"method": "A learned potential's quench, last relaxed in r²SCAN+rVV10 by our DFT code.", "cubic_cell_side_angstrom": 14.037, "positions_angstrom": {"As": [[9.74, 1.16, 5.64], [4.54, 1.77, 3.54], [0.0, 12.07, 7.53], [9.0, 7.65, 8.25], [4.43, 2.03, 7.62], [4.82, 3.19, 5.53], [13.82, 5.35, 3.66], [1.7, 6.94, 0.71], [1.64, 10.22, 7.51], [11.07, 10.68, 0.75], [13.44, 7.69, 0.15], [13.34, 9.78, 1.51], [2.56, 8.5, 13.06], [3.88, 9.85, 0.54], [6.02, 8.64, 1.07], [4.76, 4.11, 8.74], [11.43, 10.38, 4.35], [5.47, 9.25, 7.42], [5.87, 13.86, 4.03], [5.38, 11.04, 9.16], [10.43, 3.99, 3.61], [2.21, 5.03, 3.46], [13.51, 11.77, 3.88], [2.05, 5.2, 12.98], [7.06, 6.56, 9.46], [12.1, 10.68, 8.1], [10.5, 12.04, 6.76], [2.39, 3.6, 5.45], [8.73, 2.17, 3.65]], "S": [[6.65, 4.23, 0.06], [13.71, 4.0, 10.25], [11.71, 8.26, 3.51], [10.5, 0.15, 12.89], [4.55, 11.19, 12.88], [10.08, 11.18, 2.8], [1.25, 8.62, 3.71], [8.48, 6.37, 2.18], [5.04, 0.77, 0.6], [7.17, 10.28, 6.29], [1.15, 2.3, 1.28], [6.57, 6.86, 5.06], [4.77, 6.87, 1.73], [11.9, 9.62, 11.73], [1.88, 7.05, 6.66], [9.97, 8.77, 0.5], [12.74, 3.4, 6.79], [10.02, 3.48, 0.01], [2.43, 13.86, 6.11], [2.87, 13.33, 9.57], [12.96, 13.2, 2.17], [2.71, 7.22, 9.81], [7.95, 12.22, 0.33], [3.08, 2.08, 12.08], [7.99, 4.87, 10.76], [9.02, 9.58, 9.34], [11.0, 6.29, 11.48], [6.43, 5.27, 7.72], [13.87, 12.45, 11.14], [7.98, 0.78, 7.02], [6.82, 1.52, 11.38], [9.73, 0.56, 2.44], [2.49, 12.76, 2.6], [0.53, 10.83, 13.94], [11.18, 0.83, 9.24], [9.75, 4.97, 5.49], [13.03, 7.34, 8.48], [6.13, 9.86, 2.99]], "Sb": [[4.77, 13.08, 6.35], [8.52, 0.68, 0.27], [10.49, 2.13, 11.4], [12.55, 13.49, 5.78], [3.19, 3.17, 0.33], [9.22, 13.46, 8.67], [13.54, 7.62, 5.15], [12.83, 2.93, 4.39], [8.28, 11.68, 11.98], [9.49, 8.98, 12.02], [3.17, 7.32, 4.55], [0.29, 8.14, 10.42], [10.3, 3.26, 7.22], [13.45, 5.78, 11.96], [0.89, 13.14, 0.67], [11.6, 11.73, 10.52], [4.78, 0.29, 12.19], [6.41, 5.45, 3.02], [5.94, 3.81, 11.67], [4.95, 12.63, 1.8], [12.12, 5.92, 1.6], [2.25, 4.89, 7.85], [2.8, 10.87, 9.88], [4.0, 6.66, 11.84], [2.0, 0.99, 4.01], [13.32, 2.23, 11.9], [6.1, 9.82, 11.44], [8.66, 5.55, 13.8], [7.89, 8.82, 4.41], [0.54, 14.0, 9.39], [12.59, 3.18, 0.58], [11.06, 5.99, 9.09], [3.68, 10.44, 5.79]]}}, "density": {"method": "The volume that VASP's r²SCAN+rVV10 gave after the learned potential's quench.", "known_error": "It was about 4% under the measured density in 32 chalcogenide glasses and films.", "g_per_cm3": 4.45}, "thermal_conductivity": {"method": "Calculated by the harmonic theory of Allen and Feldman, in r²SCAN+rVV10 without spin, by our plane-wave PAW DFT code. That relaxed the cell's atoms again at its volume, to 0.003 eV/Å, and found its force constants by perturbation theory, at 300 eV and Γ. They were interpolated to 4×4×4 wavevectors, with the long-ranged forces of the Born charges. A mode's diffusivity sums its couplings to the others by the heat flux, and we gave that sum's delta function a Gaussian's standard deviation of 0.45 meV, which is four spacings of the lower half of the modes. The modes have Bose–Einstein statistics, and the structure is frozen at every temperature. Anharmonicity, the long free paths of sound waves, any electrons' heat and a film's interfaces are left out.", "known_error": "It usually reads low, and it failed its check on changes. For about 35 chalcogenide glasses and films at room temperature, it gave a median of about 0.75 of the measured value, and 0.6 to 1.15 for eight in ten. Most bulk selenides read about 0.7, as did Ge₂Sb₂Te₅, the best-measured film, while one laboratory's films and two Te-rich glasses mostly read high. It followed the changes among bulk Ge–Ga–Se glasses, but among like tellurides it did worse than assuming none. Other temperatures are unchecked, and many such glasses soften or crystallise below 600 K.", "at_300_k_w_per_m_k": 0.163, "along_x_y_and_z_at_300_k_w_per_m_k": [0.156, 0.161, 0.174], "by_temperature_w_per_m_k": {"100 K": 0.141, "150 K": 0.153, "200 K": 0.159, "250 K": 0.162, "300 K": 0.163, "400 K": 0.165, "500 K": 0.166, "600 K": 0.167}}, "dielectric_response": {"method": "Perturbation theory in r²SCAN+rVV10 by our DFT code, on one shifted k-point, with the ions' part from the harmonic modes at Γ. One soft mode can dominate that part in a cell.", "known_error": "These weren't checked against measurements, and defect levels in a quenched cell's gap can inflate them. In 99 chalcogenide cells the electronic constant was a median 6% above that of a method in VASP, and the static one 9%. In this cell, the program warned that the k-points may be too few for this response.", "electronic_dielectric_constant": 11.8, "static_dielectric_constant": 24.1, "mean_born_charges_e": {"As": 0.19, "S": -2.1, "Sb": 2.25}}, "run_times": ["r²SCAN+rVV10 relaxation, perturbation theory with a field and Allen–Feldman sums in our DFT code (100 atoms): 836 s on 16 vCPUs (AMD EPYC)."]}